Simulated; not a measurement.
{"formula": "BaMn2O4", "space_group": "P2_1/m", "property": "electric field gradients and quadrupole couplings", "method": {"name": "r²SCAN+U (U = 1.7 eV on Mn)", "program": "dft", "known_error": "In our tests on 74 crystals, none a known magnet or with a U, 83 quadrupole couplings lay typically 10% from the measured ones, but small ones can be far off, and in four salts with nearly degenerate d orbitals Fe's Mössbauer splittings were mostly 1.6 to 3 times too large."}, "notes": ["The gradients are for atoms at rest. Vzz is the tensor's principal value of largest size. A coupling is the size of eQVzz/h, for the isotope's tabulated quadrupole moment Q (Stone, IAEA, INDC(NDS)-0833, 2021). A site's number counts its element's sites in the structure's order.", "The gradients are those of the magnetic state, whose order, uneven filling of the orbitals or slight distortion can give a site a gradient or an asymmetry that the structure's symmetry forbids. Where it makes a site's atoms differ, the largest is given. An NQR line leaves out the hyperfine field of that order, which would split it.", "The remaining notes are on the crystal's structure and ground state.", "In our tests on oxides, the gap in r²SCAN with a U missed measured ones by 0.5 eV on average, and was about as often too wide as too narrow.", "r²SCAN+U can choose the wrong magnetic order, or give one to a crystal that really has none."], "caution": "The crystal's structure or ground state is in some doubt; see the notes after the results.", "structure": {"cell": {"a": 5.696, "b": 4.641, "c": 7.52, "beta": 100.88}, "sites": [["Ba", "2e", 0.2264, 0.25, 0.4091], ["Mn", "2e", 0.3484, 0.25, 0.8843], ["Mn", "2e", 0.8456, 0.25, 0.8951], ["O", "2e", 0.0442, 0.25, 0.7098], ["O", "2e", 0.1433, 0.25, 0.0625], ["O", "2e", 0.5601, 0.25, 0.7085], ["O", "2e", 0.6379, 0.25, 0.0652]], "relaxed_in": "r²SCAN+U (U = 1.7 eV on Mn)", "starting_structure": "a calculated one from the Open Quantum Materials Database"}, "values": {"sites": {"Ba": {"Vzz_1e21_V_per_m2": -18.3, "asymmetry": 0.33, "isotope": "137Ba", "quadrupole_coupling_size_MHz": 105, "highest_NQR_line_MHz": 53.3}, "Mn1": {"Vzz_1e21_V_per_m2": -1.57, "asymmetry": 0.61, "Vzz_axis": "along a", "isotope": "55Mn", "quadrupole_coupling_size_MHz": 12.5, "highest_NQR_line_MHz": 3.53}, "Mn2": {"Vzz_1e21_V_per_m2": -2.53, "asymmetry": 0.78, "Vzz_axis": "along a", "isotope": "55Mn", "quadrupole_coupling_size_MHz": 20.2, "highest_NQR_line_MHz": 5.53}, "O1": {"Vzz_1e21_V_per_m2": -3.59, "asymmetry": 0.32, "isotope": "17O", "quadrupole_coupling_size_MHz": 2.22, "highest_NQR_line_MHz": 0.653}, "O2": {"Vzz_1e21_V_per_m2": 1.55, "asymmetry": 0.1, "isotope": "17O", "quadrupole_coupling_size_MHz": 0.962, "highest_NQR_line_MHz": 0.288}, "O3": {"Vzz_1e21_V_per_m2": -3.75, "asymmetry": 0.14, "isotope": "17O", "quadrupole_coupling_size_MHz": 2.32, "highest_NQR_line_MHz": 0.693}, "O4": {"Vzz_1e21_V_per_m2": -2.34, "asymmetry": 0.64, "isotope": "17O", "quadrupole_coupling_size_MHz": 1.45, "highest_NQR_line_MHz": 0.407}}}, "ground_state": {"method": "r²SCAN+U", "program": "dft", "energy_above_hull_meV_per_atom": 11, "magnetic_order": "antiferromagnetic"}, "notes_on_the_results": {"notes": ["By Löwdin's projections, Mn1's d orbitals hold 5.06 electrons, and dxy + dx²−y² − (dxz + dyz)/2 − dz² is +0.18, with z along the axis of Vzz; Mn2's d orbitals hold 5.09 electrons, and dxy + dx²−y² − (dxz + dyz)/2 − dz² is +0.17, with z along the axis of Vzz. These counts move charge from anions to cations, so they compare only between sites with like neighbours, and to about 0.03 electron. A positive imbalance makes Vzz more positive, but uneven p orbitals, which aren't counted, often outweigh it.", "The remaining notes are on the crystal's structure and ground state.", "Only estimates put some other structures of this formula higher, so one may still be lower. They rest partly on a stored DFT result in the DFT code's r²SCAN+U+rVV10, shifted by a fit to the scale of the DFT code's r²SCAN+U, and partly on structures that a learned potential relaxed, and DFT didn't.", "The electrons with a U may settle in several states, and this is the lowest that a search found in this cell."]}, "run_times": {"this_property": ["r²SCAN+U single point with electric field gradients (28 atoms, 112 k-points, spin-polarised): 45 s on 16 vCPUs (AMD EPYC).", "r²SCAN+U single point (28 atoms, 112 k-points, spin-polarised): 69 s on 16 vCPUs (AMD EPYC).", "Together these used 30 vCPU-minutes."]}}